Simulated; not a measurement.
{"formula": "PdSi3P2", "space_group": "P1", "property": "electronic permittivity and Born charges", "method": {"name": "HSE06 perturbation theory, with the ions held, on the structure from r²SCAN", "program": "dft", "known_error": "In our tests of HSE06 on 19 crystals without moments, the electronic permittivity was typically 2% from the measured one, and at worst 35% too low."}, "notes": ["The structure's stability wasn't tested in HSE06."], "caution": "Some of these results are doubtful; see the notes after them.", "values": {"electronic_permittivity": null, "refractive_index": null, "principal_refractive_indices": null, "birefringence": null, "reflectance_below_the_gap": null, "electronic_polarisability_Å3_per_formula_unit": null, "electronic_permittivity_tensor": null, "born_charges_e": null}, "structure": {"cell": {"a": 4.85, "b": 5.545, "c": 8.098, "alpha": 91.87, "beta": 93.23, "gamma": 108.1}, "sites": [["Pd", "1a", 0, 0, 0], ["Pd", "1a", 0.1436, 0.2787, 0.4409], ["Si", "1a", 0.2051, 0.736, 0.8371], ["Si", "1a", 0.32, 0.0296, 0.2464], ["Si", "1a", 0.4994, 0.3067, 0.6749], ["Si", "1a", 0.7111, 0.6155, 0.111], ["Si", "1a", 0.8085, 0.2443, 0.1962], ["Si", "1a", 0.8124, 0.8882, 0.5132], ["P", "1a", 0.3404, 0.4058, 0.921], ["P", "1a", 0.4399, 0.6766, 0.3257], ["P", "1a", 0.6425, 0.9798, 0.7578], ["P", "1a", 0.9401, 0.5543, 0.6038]], "relaxed_in": "r²SCAN", "starting_structure": "a calculated one from the Alexandria database"}, "ground_state": {"method": "r²SCAN", "program": "dft", "energy_above_hull_meV_per_atom": 7, "magnetic_order": "none"}, "notes_on_the_results": {"notes": ["Those differ slightly, which adds to the error of any difference between the runs, and can by itself fail a check.", "The numbers that follow are only as calculated, and are too unsure to count as results. The response to a field didn't converge with the k-points of our usual mesh, and no finer one was run.", "Electronic permittivity ε∞, with the ions held: principal values of 15.16, 16.62 and 17.36, with a mean of 16.38. Well below the gap and above the vibrations, the mean gives a refractive index of 4.047, and the birefringence is 0.273.", "Born charges in e, as means over directions, with their range over an element's sites: Pd −2.32 to −2.26, Si +0.93 to +2.49, P −1.74 to −1.35.", "Where the gap without exact exchange is narrow or closed, as it is here, HSE06's electronic permittivity can be far off.", "The remaining notes are on the crystal's structure and ground state.", "In r²SCAN, a gap as narrow as this crystal's is often half the real one, or less."]}, "run_times": {"this_property": ["HSE06 single point (12 atoms, 40 k-points): 21 s on 16 vCPUs (AMD EPYC).", "HSE06 DFPT permittivity and Born charges with their ground state (12 atoms, 40 k-points): 8.3 min on 16 vCPUs (AMD EPYC).", "r²SCAN DFPT permittivity and Born charges with their ground state (12 atoms, 40 k-points): 34 s on 16 vCPUs (AMD EPYC).", "r²SCAN DFPT permittivity and Born charges with their ground state (12 atoms, 192 k-points, further k-points of its own for the field's response): 1.9 min on 16 vCPUs (AMD EPYC).", "Together these used 3.0 vCPU-hours."]}}